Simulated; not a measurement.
{"formula": "Fe3P6O20", "space_group": "C222_1", "property": "relaxed structure and formation energy", "method": {"name": "r²SCAN+U (U = 2.5 eV on Fe)", "program": "dft", "known_error": "On oxides and halides with a U in our tests, it missed measured formation enthalpies by 0.03 eV per atom and volumes by 1% on average. Its competing phases and elements may have used any of our builds. Put on one zero, their energies agreed within 0.13 meV per atom in nine of ten, but about one magnetic run in fifty ended in another state."}, "notes": ["The hull is built from a list of measured and predicted phases of these elements, in the same method. Most of those were relaxed by a learned potential and then loosely by DFT, which in a few left the potential's cell as it was.", "The energies of the metals with a U, and of O₂, F₂ and Cl₂, each have a shift that is fitted to measured formation enthalpies.", "A label such as Fe1 counts that element's sites, in the structure's order.", "The formation energy is relative to Fe's fitted energy, black P (measured enthalpies usually start from red P or else from white P, which lies higher) and O₂'s fitted energy.", "In our tests on oxides, the gap in r²SCAN with a U missed measured ones by 0.5 eV on average, and was about as often too wide as too narrow.", "r²SCAN+U can choose the wrong magnetic order, or give one to a crystal that really has none."], "caution": "Some of these results are doubtful; see the notes after them.", "values": {"formation_energy_eV_per_atom": -2.184, "energy_above_hull_meV_per_atom": 47, "band_gap_eV": 0.28, "gap_is_direct": false, "least_direct_gap_eV": 0.3, "density_g_per_cm3": 2.72, "volume_Å3_per_atom": 14.19, "magnetic_order": "ferrimagnetic", "kind_of_order_is_decided_in_this_method": false, "net_moment_μB_per_formula_unit": 6.0, "dimensions_of_bonding": 3, "is_polar": false, "nearest_neighbours_Å": {"P–O": 1.49, "Fe–O": 1.86}, "neighbours": {"Fe1": "4 O (2 at 1.86 and 2 at 1.87 Å) [FeO₄ tetrahedron, angles 104 to 115°]", "Fe2": "6 O (2 at 1.98, 2 at 2.00 and 2 at 2.03 Å) [FeO₆ octahedron, angles 85 to 94°]", "Fe3": "6 O (2 at 1.92, 2 at 1.94 and 2 at 1.98 Å) [FeO₆ octahedron, angles 87 to 94°]", "P1, P2 and P3": "4 O at 1.49 to 1.62 Å", "O1, O2, O3, O4, O5, O6, O7 and O10": "1 P at 1.49 to 1.53 Å and 1 Fe at 1.86 to 2.03 Å (P–O–Fe 130 to 168°)", "O8 and O9": "2 P at 1.59 to 1.62 Å (125 to 127° apart)"}, "lowest_mixture_of_other_formulas": [{"formula": "Fe4(P2O7)3", "space_group": "P2_1/c", "share_of_atoms": 0.534, "formation_energy_eV_per_atom": -2.243, "structure_is_from": "the Materials Project"}, {"formula": "FeP3O9", "space_group": "Cc", "share_of_atoms": 0.448, "formation_energy_eV_per_atom": -2.302, "structure_is_from": "the Materials Project"}, {"formula": "O2", "share_of_atoms": 0.017}], "energy_above_that_mixture_meV_per_atom": 47}, "structure": {"cell": {"a": 10.139, "b": 13.308, "c": 12.197}, "sites": [["Fe", "4a", 0.1444, 0, 0], ["Fe", "4b", 0, 0.2491, 0.25], ["Fe", "4b", 0, 0.7124, 0.25], ["P", "8c", 0.057, 0.2003, 0.5158], ["P", "8c", 0.2314, 0.1295, 0.6813], ["P", "8c", 0.2408, 0.0691, 0.227], ["O", "8c", 0.019, 0.2861, 0.5936], ["O", "8c", 0.0365, 0.1118, 0.9774], ["O", "8c", 0.0781, 0.2422, 0.4033], ["O", "8c", 0.1248, 0.3562, 0.2006], ["O", "8c", 0.1305, 0.1435, 0.2148], ["O", "8c", 0.1314, 0.3914, 0.771], ["O", "8c", 0.1382, 0.1831, 0.7571], ["O", "8c", 0.1948, 0.0133, 0.683], ["O", "8c", 0.198, 0.1589, 0.5576], ["O", "8c", 0.2422, 0.4894, 0.6196]], "relaxed_in": "r²SCAN+U (U = 2.5 eV on Fe)", "before_relaxation": {"source": "a calculated one from the Materials Project", "space_group": "C222_1", "cell": {"a": 10.25, "b": 13.413, "c": 12.444}, "sites": [["Fe", "4a", 0.1387, 0, 0], ["Fe", "4b", 0, 0.2473, 0.25], ["Fe", "4b", 0, 0.7048, 0.25], ["P", "8c", 0.0565, 0.2045, 0.5136], ["P", "8c", 0.23, 0.1355, 0.68], ["P", "8c", 0.2381, 0.0631, 0.2264], ["O", "8c", 0.0171, 0.2892, 0.5889], ["O", "8c", 0.0361, 0.115, 0.9824], ["O", "8c", 0.0805, 0.2427, 0.4004], ["O", "8c", 0.1256, 0.3525, 0.1983], ["O", "8c", 0.1301, 0.1396, 0.215], ["O", "8c", 0.1332, 0.3994, 0.769], ["O", "8c", 0.1402, 0.1916, 0.7546], ["O", "8c", 0.1909, 0.0194, 0.6853], ["O", "8c", 0.1971, 0.1623, 0.5569], ["O", "8c", 0.2478, 0.4939, 0.619]]}}, "notes_on_the_results": {"notes": ["DFT reaches this structure both by itself and after a learned potential has taken the relaxation's first steps. No distortion of lower symmetry was looked for, except any that an order of spins or orbitals brings, so the crystal may be unstable against one.", "Through its 4 O, Fe1 shares corners with 4 P. Through their 6 O, Fe2 and Fe3 each share corners with 6 P. Through their 4 O, P1 and P3 each share corners with 3 Fe and 1 P (P–O–P 125 to 127°). Through its 4 O, P2 shares corners with 2 Fe and 2 P (P–O–P 125 to 127°).", "No other structure of this formula was found to lie lower.", "The magnetic order is undecided, since the lowest states are too close to rank with confidence.", "Occupations of the d shells' natural orbitals, out of 1 for each spin, with U = 2.5 eV on Fe: Fe1, majority 0.99 × 5 and minority 0.19 × 2, 0.15, 0.13, 0.10; Fe2, majority 0.99 × 5 and minority 0.20, 0.19, 0.09 × 2, 0.08; Fe3, majority 0.99 × 4, 0.84 and minority 0.27, 0.24, 0.12, 0.11, 0.10.", "The electrons with a U may settle in several states, and this is the lowest that a search found in this cell.", "The band gap is indirect, from the zone-boundary point k = (0, 1, 0) to Γ. Both edges of the gap belong to the minority spin. The least direct gap within one spin lies at the zone-boundary point k = (0, 1, 0). Here k is in the reciprocal axes of the conventional cell."]}, "run_times": {"relaxation_and_ground_state": ["The learned potential PET-OMat, first guess at the structure, which DFT may not use (58 atoms): 27 s on 4 vCPUs (AMD EPYC).", "r²SCAN+U single point, 16 runs (spin-polarised): from 19 s (58 atoms, 16 k-points, light settings) to 2.0 min (116 atoms, 24 k-points) on 16 vCPUs, summing to 12 min.", "r²SCAN+U single point, 24 runs (spin-polarised): from 26 s (58 atoms, 8 k-points, light settings) to 6.3 min (116 atoms, 12 k-points, light settings) on 4 vCPUs, summing to 52 min.", "r²SCAN+U single point, 2 runs (spin-polarised): 5 s (116 atoms, 12 k-points, light settings) and 5 s (58 atoms, 64 k-points) on one H100 GPU.", "r²SCAN+U search for the lowest filling of the orbitals, 3 runs (58 atoms, 4 k-points, spin-polarised, light settings): 41 s to 6.5 min each on 4 vCPUs (Intel Xeon), summing to 12 min.", "r²SCAN+U relaxation (58 atoms, 48 k-points, spin-polarised, 10 steps): 10 s on one H100 GPU.", "r²SCAN+U relaxation, 2 runs (58 atoms, spin-polarised, 7 steps): 86 s (32 k-points) and 1.9 min (24 k-points) on 16 vCPUs (AMD EPYC).", "r²SCAN+U single point (58 atoms, 16 k-points, light settings): 4.0 min on 4 vCPUs (Intel Xeon Platinum 8488C).", "r²SCAN+U relaxation, 2 runs (58 atoms): 5.9 min (63 k-points, 2 steps) and 11 min (32 k-points, 13 steps) on 16 vCPUs.", "r²SCAN+U single point with band energies, 2 runs (58 atoms, 48 k-points, spin-polarised): 65 s (bands at 8 k-points) and 1.8 min (bands at 54 k-points) on 16 vCPUs (AMD EPYC).", "Together these used 14 vCPU-hours and 21 s of an H100."]}}